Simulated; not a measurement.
{"formula": "BaPaNbO6", "space_group": "P-31c", "property": "spin–orbit splittings at the band edges", "method": {"name": "r²SCAN with spin–orbit coupling", "program": "dft", "known_error": "In our tests on 11 semiconductors with no atom heavier than tellurium, r²SCAN's split-off energies were typically 5% under the measured ones (in Carrier and Wei, arXiv:cond-mat/0403409), while its gaps are usually too narrow, and its spin splittings have had only one test against measurement (Sakano et al., arXiv:1205.3005)."}, "notes": ["The bands, and so the gap, were made self-consistent with spin–orbit coupling, with no atom moved.", "The crystal has an inversion, which with time reversal keeps every level twofold, so no band's spins are split.", "The remaining notes are on the crystal's structure and ground state.", "Few compounds of Pa have been made, so a missing competing phase is likelier than usual.", "Where empty 5f levels set the gap, that in r²SCAN can be far narrower than a hybrid functional's, and we haven't tested it against measurement.", "With spin–orbit coupling a gap in r²SCAN is usually too narrow, so it needn't be nearer the real one than the gap without."], "values": {"r²SCAN_gap_without_the_coupling_eV": 3.78, "r²SCAN_gap_with_the_coupling_eV": 3.49, "valence_top_at": "K", "conduction_bottom_at": "M", "valence_spin_splitting_meV": 0, "valence_spin_splitting_coefficient_α_eV_Å": 0, "conduction_spin_splitting_meV": 0, "conduction_spin_splitting_coefficient_α_eV_Å": 0}, "structure": {"cell": {"a": 5.679, "c": 11.046}, "sites": [["Ba", "2b", 0, 0, 0], ["Pa", "2c", "1/3", "2/3", 0.25], ["Nb", "2d", "2/3", "1/3", 0.25], ["O", "12i", 0.0225, 0.3943, 0.6501]], "relaxed_in": "r²SCAN", "starting_structure": "a calculated one from the Alexandria database"}, "ground_state": {"method": "r²SCAN", "program": "dft", "energy_above_hull_meV_per_atom": 53, "magnetic_order": "none"}, "notes_on_the_results": {"notes": ["Without the coupling, neither edge is a threefold level that lies clear of the other bands, so no split-off energy is given."]}, "run_times": {"this_property": ["r²SCAN+SOC single point with band energies (18 atoms, 32 k-points, with a search for the band edges over many further k-points): 10 s on 16 vCPUs (AMD EPYC)."]}}